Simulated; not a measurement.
{"material": "amorphous In₅₆Sn₂₇Ga₁₇ oxide", "family": "amorphous oxide semiconductors", "design": {"base": "In", "second": "Sn", "second_percent": 27, "third": "Ga", "third_percent": 17, "fourth": null, "fourth_percent": 0}, "nominal_atomic_percent": {"Ga": 6.45, "In": 21.25, "O": 62.05, "Sn": 10.25}, "method": "One cell of this glass, which learned potentials quenched from the melt and DFT then relaxed. One cell's values scatter about the glass's. Springs kept the hot anions from pairing. So fast a quench leaves more disorder than a real glass has, and the composition may really crystallise or unmix. VASP then calculated the cells in r²SCAN+rVV10 at one k-point, without spin. A cell counts as relaxed if no force is over 0.15 eV/Å. A learned potential proposes how the ions follow a strain or a field, and directions in which it slides are pinned. That can leave one cell's modulus a fifth too high. The moduli are Voigt's averages, an upper bound. Neighbours are counted within 1.32 times the cation's usual distance to its three nearest anions, and their means are over the cations. The mean bond length averages each kind of bond's median. The formation energy is from the elements' crystals and molecules, whose runs had their own cutoff and k-meshes, with no correction. The electrons' responses are plain r²SCAN's. ε∞ is from our DFT code, by perturbation theory on a 3×3×3 mesh, with the cells as VASP had relaxed them. The ions' part of κ is VASP's, with Born charges from a finite field at one k-point. The spectrum is VASP's, of independent electrons on a 3×3×3 mesh, with the empty bands raised by HSE06's shift. Tauc's line is fitted where α is 30,000 to 200,000 per cm, and no gap is given where it ends well below the cells' lowest transitions. The index is at 633 nm, from our DFT code's ε∞, with that spectrum's dispersion.", "check_against_measurements": {"summary": "Against measurements on dense films and bulk glasses of oxides and oxynitrides, this method's mean error, and its root-mean-square error in a change, were: density 1% low and 5% (45 cases); Young's modulus 18% low and 21% (29 cases); index 1% high and 3% (34 cases); dielectric constant κ 3% low and 37% (76 cases); Tauc gap 13% low and 23% (31 cases, and 1 with no value). Over amorphous materials of all sorts, they were 1% high and 2% for 50 bond lengths, and 1% high and 13% for 53 coordination numbers. No formation energy or thermal conductivity was compared. Those cases had ε∞ from VASP's finite field at one k-point, so the index and κ with our DFT code's ε∞ haven't been compared with measurements.", "properties": {"density": {"bar": "met", "least_change_taken_as_resolved": "12%"}, "Young's modulus": {"bar": "missed, with an error in a change of 21% (23% among films), against a bar of 11% and 64% for predicting no change", "least_change_taken_as_resolved": "26%"}, "refractive index": {"bar": "missed, with an error in a change of 4.1% among films, against a bar of 3.5% and 19% for predicting no change", "least_change_taken_as_resolved": "7%"}, "dielectric constant κ": {"bar": "missed, with an error in a change of 37% (45% among films), against a bar of 15% and 90% for predicting no change", "least_change_taken_as_resolved": "57%"}, "mean bond length": {"bar": "missed, with an error in a change of 2.7% among films, against a bar of 2% and 22% for predicting no change", "least_change_taken_as_resolved": "4%"}, "mean coordination number": {"bar": "missed, with an error in a change of 13% (15% among films), against a bar of 10% and 69% for predicting no change", "least_change_taken_as_resolved": "17%"}}}, "atoms_in_the_cell": {"Ga": 6, "In": 22, "O": 62, "Sn": 10}, "density_g_per_cm3": 6.656, "youngs_modulus_gpa": 116.609, "mean_coordination": 5.711, "mean_bond_length_angstrom": 2.105, "formation_energy_ev_per_atom": -1.818, "static_dielectric_constant": 15.836, "refractive_index": 2.144, "bulk_modulus_gpa": 123.887, "shear_modulus_gpa": 43.41, "electronic_dielectric_constant": 4.355, "hse06_gap_between_levels_at_gamma_ev": 2.457, "failures": [], "structure_from_the_learned_potential": {"cubic_cell_side_angstrom": 10.869, "positions_angstrom": {"Ga": [[3.244, 3.25, 2.013], [9.46, 7.756, 6.647], [7.015, 9.995, 5.238], [9.916, 1.269, 3.223], [0.47, 9.897, 4.447], [7.009, 8.562, 10.604]], "In": [[9.153, 5.838, 2.733], [4.107, 4.945, 5.154], [0.784, 5.033, 7.601], [0.826, 3.885, 4.419], [8.78, 10.008, 8.305], [5.512, 0.309, 2.455], [6.079, 3.453, 0.035], [6.445, 5.917, 8.652], [8.174, 0.702, 0.481], [2.852, 5.573, 10.414], [3.608, 7.565, 7.36], [3.909, 8.823, 0.2], [2.12, 10.72, 1.875], [6.666, 6.878, 5.066], [8.741, 2.913, 8.853], [7.095, 3.471, 3.1], [3.692, 8.877, 4.31], [1.018, 8.185, 9.194], [3.182, 1.544, 4.472], [8.805, 4.791, 6.236], [1.149, 7.286, 1.711], [9.471, 5.949, 10.271]], "O": [[2.612, 1.688, 6.459], [9.904, 4.686, 1.064], [7.239, 1.601, 9.734], [6.669, 1.961, 1.622], [1.808, 9.075, 0.564], [1.547, 7.046, 7.418], [5.045, 5.377, 10.321], [2.231, 1.47, 8.932], [5.682, 7.831, 0.793], [3.549, 1.45, 2.276], [5.115, 0.749, 4.623], [7.738, 3.075, 6.887], [1.924, 4.923, 5.838], [9.774, 4.86, 8.424], [8.358, 9.242, 6.355], [5.203, 6.327, 7.005], [7.818, 6.533, 6.833], [6.849, 9.712, 9.133], [9.683, 10.646, 10.116], [7.739, 7.045, 9.898], [3.945, 10.053, 9.142], [1.087, 10.128, 8.425], [10.553, 2.683, 9.9], [7.331, 0.682, 6.205], [7.948, 9.571, 0.926], [2.076, 10.719, 4.009], [7.406, 10.318, 3.431], [9.833, 7.519, 1.6], [8.073, 4.976, 4.303], [0.532, 2.471, 2.973], [3.2, 7.515, 9.458], [0.437, 5.779, 3.485], [8.323, 7.563, 3.869], [2.001, 3.953, 0.873], [5.252, 6.152, 3.691], [3.178, 9.383, 6.366], [10.404, 3.37, 6.036], [7.184, 5.147, 1.701], [0.726, 6.52, 10.481], [5.691, 8.736, 5.147], [3.23, 7.002, 5.201], [7.493, 4.358, 9.642], [4.71, 3.65, 6.885], [4.626, 2.356, 9.858], [10.354, 6.187, 6.059], [1.101, 1.133, 0.617], [9.865, 8.149, 8.438], [4.895, 1.069, 7.571], [9.636, 1.128, 7.866], [3.254, 6.616, 1.365], [2.42, 4.413, 8.732], [1.543, 8.271, 3.555], [4.005, 9.608, 2.405], [9.417, 1.879, 1.534], [5.41, 10.55, 0.416], [0.066, 8.607, 5.646], [10.342, 10.238, 2.81], [2.924, 3.584, 3.855], [4.848, 4.027, 1.724], [8.534, 2.188, 4.11], [10.491, 0.637, 4.984], [5.671, 3.442, 4.589]], "Sn": [[8.769, 8.996, 2.607], [0.185, 3.011, 0.981], [3.502, 2.828, 8.214], [5.288, 6.03, 1.635], [5.511, 0.455, 9.446], [2.843, 10.848, 7.62], [0.43, 0.816, 9.588], [1.182, 6.939, 5.159], [9.16, 1.695, 5.991], [5.911, 2.127, 6.079]]}}, "structure_relaxed_by_dft": {"cubic_cell_side_angstrom": 10.853, "positions_angstrom": {"Ga": [[3.238, 3.241, 2.009], [9.448, 7.735, 6.669], [7.014, 9.984, 5.221], [9.893, 1.278, 3.209], [0.475, 9.875, 4.442], [6.971, 8.547, 10.583]], "In": [[9.129, 5.822, 2.714], [4.106, 4.944, 5.186], [0.783, 5.04, 7.613], [0.836, 3.882, 4.417], [8.765, 9.993, 8.312], [5.5, 0.303, 2.446], [6.071, 3.444, 0.035], [6.412, 5.885, 8.612], [8.151, 0.699, 0.49], [2.854, 5.569, 10.396], [3.594, 7.548, 7.348], [3.893, 8.801, 0.223], [2.069, 10.702, 1.876], [6.669, 6.866, 5.044], [8.727, 2.921, 8.843], [7.062, 3.462, 3.103], [3.688, 8.891, 4.306], [1.032, 8.195, 9.213], [3.205, 1.547, 4.467], [8.791, 4.781, 6.227], [1.142, 7.251, 1.703], [9.461, 5.994, 10.238]], "O": [[2.624, 1.702, 6.45], [9.898, 4.703, 1.044], [7.238, 1.583, 9.701], [6.649, 1.953, 1.62], [1.773, 9.054, 0.544], [1.539, 7.045, 7.431], [5.028, 5.357, 10.293], [2.218, 1.482, 8.918], [5.673, 7.816, 0.831], [3.538, 1.435, 2.266], [5.131, 0.715, 4.618], [7.722, 3.07, 6.88], [1.929, 4.92, 5.848], [9.746, 4.868, 8.409], [8.342, 9.222, 6.366], [5.175, 6.292, 6.949], [7.796, 6.521, 6.831], [6.822, 9.688, 9.092], [9.674, 10.633, 10.117], [7.692, 7.026, 9.865], [3.914, 10.053, 9.157], [1.077, 10.119, 8.394], [10.543, 2.701, 9.87], [7.339, 0.677, 6.211], [7.957, 9.54, 0.905], [2.09, 10.707, 4.021], [7.435, 10.315, 3.412], [9.823, 7.502, 1.564], [8.043, 4.975, 4.301], [0.536, 2.471, 2.965], [3.225, 7.506, 9.449], [0.436, 5.768, 3.47], [8.33, 7.558, 3.849], [1.999, 3.956, 0.864], [5.246, 6.122, 3.693], [3.189, 9.375, 6.362], [10.397, 3.355, 6.029], [7.18, 5.143, 1.694], [0.743, 6.492, 10.456], [5.688, 8.721, 5.114], [3.209, 7.011, 5.172], [7.453, 4.343, 9.608], [4.741, 3.649, 6.923], [4.619, 2.334, 9.856], [10.338, 6.174, 6.045], [1.092, 1.139, 0.603], [9.852, 8.119, 8.474], [4.901, 1.042, 7.557], [9.642, 1.122, 7.861], [3.247, 6.612, 1.373], [2.418, 4.405, 8.723], [1.497, 8.277, 3.534], [3.976, 9.591, 2.382], [9.383, 1.915, 1.523], [5.446, 10.507, 0.417], [0.068, 8.6, 5.664], [10.359, 10.242, 2.768], [2.927, 3.587, 3.856], [4.853, 4.016, 1.734], [8.514, 2.198, 4.112], [10.456, 0.617, 4.969], [5.639, 3.41, 4.597]], "Sn": [[8.788, 8.985, 2.581], [0.182, 3.022, 0.969], [3.503, 2.828, 8.22], [5.278, 6.015, 1.645], [5.506, 0.446, 9.434], [2.841, 10.84, 7.613], [0.418, 0.829, 9.556], [1.171, 6.934, 5.145], [9.156, 1.69, 5.989], [5.918, 2.115, 6.092]]}}, "run_times": ["r²SCAN response to a field in our DFT code, 4 runs (100 to 103 atoms): 29 to 30 s each on one H100."]}